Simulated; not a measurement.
{"formula": "Ba3Hf2O7", "space_group": "I4/mmm", "property": "quasiparticle band gap", "method": {"name": "G₀W₀ from r²SCAN, without phonons or spin–orbit coupling, but for the values that name the coupling", "program": "dft", "known_error": "In our tests on 47 oxides of early transition metals, G₀W₀ from r²SCAN was nearly always too wide: by 0.3 eV on average against ten band gaps, and by 1.2 against 37 edges of absorption. With Ti, V or Cr that is probably partly because our basis is incomplete."}, "notes": ["For the gap with spin–orbit coupling, each band edge is moved as the coupling moves it in r²SCAN.", "Excitons absorb light below this gap: by some tens of meV in a covalent semiconductor, by up to several tenths of an eV in an oxide, and by 1 to 4 eV where molecular ions or separate groups, such as NO₂⁻ or VO₄³⁻, hold them.", "The DFT code gives the quasiparticle levels, and our own scripts extrapolate them in plane waves and k-points and interpolate them onto a denser mesh of k-points.", "Coordinates of k are in the reciprocal axes of the conventional cell."], "caution": "Some of these results are doubtful; see the notes after them.", "structure": {"cell": {"a": 4.174, "c": 21.815}, "sites": [["Ba", "2a", 0, 0, 0], ["Ba", "4e", 0, 0, 0.1861], ["Hf", "4e", 0, 0, 0.4032], ["O", "2b", 0, 0, 0.5], ["O", "4e", 0, 0, 0.3078], ["O", "8g", 0, 0.5, 0.0958]], "relaxed_in": "r²SCAN", "starting_structure": "a calculated one from the Materials Project"}, "values": {"band_gap_eV": 5.69, "gap_type": "indirect, but nearly direct", "valence_top_at": "zone-boundary point k = (0.5, 0.5, 0)", "conduction_bottom_at": "zone-boundary point k = (0, 0, 1)", "least_direct_gap_eV": 5.8, "least_direct_gap_at": "near k = (0.1, 0.1, 0)", "numerical_error_eV": 0.12, "quasiparticle_weight_at_valence_top": 0.76, "quasiparticle_weight_at_conduction_bottom": 0.85, "gap_between_the_same_states_in_r²SCAN_eV": 4.23, "gap_between_the_same_states_with_bare_exchange_eV": 13.2, "band_gap_with_spin_orbit_eV": 5.67, "least_direct_gap_with_spin_orbit_eV": 5.72}, "ground_state": {"method": "r²SCAN", "program": "dft", "energy_above_hull_meV_per_atom": 0, "band_gap_eV": 4.19, "band_gap_with_spin_orbit_eV": 4.15, "magnetic_order": "none"}, "notes_on_the_results": {"notes": ["In r²SCAN the valence-band top lies elsewhere, at a point near k = (0.17, 0, 0). G₀W₀ puts the band there 0.05 eV below its own top.", "In r²SCAN the conduction-band bottom is at Γ, where G₀W₀'s band is too near its own bottom to tell which is lower.", "On 200 k-points, with the screening and the empty bands cut off at 100 eV, G₀W₀'s gap is an unconverged 5.05 eV. Extrapolating the mesh, from 49 and 200 points, changes that by 0.00 eV. Extrapolating the basis, by runs with harder PAW files and cutoffs of up to 260 eV on a coarser mesh, and by a remainder that is fitted to higher cutoffs in small cells, changes it by +0.64 eV. The numerical error is about ±0.12 eV, mostly from the basis."]}, "run_times": {"this_property": ["G₀W₀@r²SCAN quasiparticle energies with their ground state, 4 runs (12 atoms): from 12 s (2×2×2 k-mesh, 493 bands, 100 eV screening cutoff) to 49 s (2×2×2 k-mesh, 976 bands, 165 eV screening cutoff) on 4 vCPUs, summing to 1.8 min.", "G₀W₀@r²SCAN quasiparticle energies with their ground state, 2 runs (12 atoms): 17 s (49 k-points, 493 bands, 100 eV screening cutoff) and 36 s (2×2×2 k-mesh, 1,871 bands, 260 eV screening cutoff) on 16 vCPUs (AMD EPYC).", "G₀W₀@r²SCAN quasiparticle energies with their ground state (12 atoms, 200 k-points, 493 bands, 100 eV screening cutoff): 2.8 min on 60 vCPUs (Intel Xeon).", "r²SCAN single point with band energies, 3 runs (12 atoms, 64 k-points): from 6 s (bands at 2 k-points) to 10 s (bands at 14 k-points) on 4 vCPUs, summing to 25 s.", "r²SCAN+SOC single point with band energies (12 atoms, 64 k-points, with a search for the band edges over many further k-points): 50 s on 16 vCPUs (AMD EPYC).", "Together these used 3.4 vCPU-hours."]}}